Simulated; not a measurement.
{"material": "amorphous Tm₀.₉Ga₀.₁O₁.₅ on GaN", "family": "amorphous insulators on GaN and silicon carbide", "design": {"channel": "GaN", "host": "Tm", "guest": "Ga", "share": 0.1, "nitrogen": 0}, "what": "one periodic stack of amorphous Tm₀.₉Ga₀.₁O₁.₅ and GaN(0001), with two interfaces", "formula": "Ga124Tm38H18N120O72", "method": "Quenched from the melt with the learned potential PET-MAD, and partly relaxed in r²SCAN (our DFT code) with the channel's inner planes held. The barriers use this stack's line-up, HSE06 edges for the channel, and dielectric-dependent PBE0 edges for the vibrating glass. The channel is two mirrored halves, whose backs are capped with hydrogen and face each other across a gap.", "check_against_measurements": {"summary": "Barriers for holes were compared with 18 photoemission values from three groups, mostly of simple oxides on GaN. A change of insulator within one group's values was 0.63 eV off, against 1.03 eV for predicting no change, but among the metal oxides alone it was hardly better than predicting no change. Barriers for electrons failed the same check (1.6 eV off, no better than no change), and oxynitrides, the interface's own dipole and the other properties are unchecked.", "properties": {"barrier for holes": {"bar": "missed, with an error in a change of 0.63 eV, where 0.5 was allowed and predicting no change gives 1.03", "least_change_taken_as_resolved": "0.65 eV"}}, "failed": {"barrier for electrons": "an error in a change of 1.63 eV, against a bar of 0.50 and 1.60 for predicting no change"}}, "known_limit": "Against 12 measured cases on GaN and SiC, ten of this method's conduction edges were within about 0.8 eV, as often high as low. MgO's was about 3 eV too low, and that of an oxide of Al and Ti 1.5 eV too high. So a change in the barrier for electrons between insulators was no better than predicting none. Where our DFT code holds a lanthanide's 4f shell in the core, it uses pslibrary's PAW files with an added f projector. That projector was set by agreement with VASP, so a repeat in VASP isn't wholly independent.", "caveats": ["The learned potential treated Tm as Lu. DFT has Tm with its 4f shell in the core, so the edges leave out any 4f levels.", "By our own rule, a cell is partly crystallised if its cations' strongest Bragg peak is over half a perfect crystal's. Glassy ones have 0.15 to 0.4 of it, and some lie between.", "The hybrid's gaps of these glasses can miss those of real films by about 2 eV either way. Silica's is 9.9 eV against a measured 8.9 (Afanas'ev and Stesmans, 2000), and MgO's barriers on GaN are 2.3 eV for holes and 0.1 for electrons, against a measured 1.2 and 2.8 (Supardan and colleagues, 2019)."], "quench_ps": 13.8, "partly_crystallised": false, "strongest_bragg_peak_of_the_cations": 0.264, "barriers_ev": {"electrons": 1.295, "holes": 1.213}, "r2scan_gap_at_one_k_point_ev": 2.287, "largest_force_left_ev_angstrom": 0.136, "structure_from_learned_potential": {"lattice_angstrom": [[9.567, 5.524, 0.0], [-9.567, 5.524, 0.0], [0.0, 0.0, 45.13]], "sites_fractional": [["Ga", 0.9996, 0.499, 0.6209], ["Ga", 0.1635, 0.833, 0.6217], ["Ga", 0.9978, 0.999, 0.6222], ["Ga", 0.1663, 0.3306, 0.6224], ["Ga", 0.333, 0.6745, 0.6207], ["Ga", 0.328, 0.1613, 0.6208], ["Ga", 0.499, 0.5005, 0.6202], ["Ga", 0.6628, 0.8304, 0.6218], ["Ga", 0.5052, 0.0023, 0.6195], ["Ga", 0.669, 0.3331, 0.6203], ["Ga", 0.8301, 0.6653, 0.6206], ["Ga", 0.8328, 0.1664, 0.6213], ["N", 0.164, 0.6674, 0.607], ["N", 0.3327, 0.9974, 0.6075], ["N", 0.1642, 0.1656, 0.6072], ["N", 0.3311, 0.5019, 0.6086], ["N", 0.5012, 0.8338, 0.6062], ["N", 0.4977, 0.3314, 0.6079], ["N", 0.6644, 0.6653, 0.6068], ["N", 0.8307, 0.9983, 0.6079], ["N", 0.67, 0.1688, 0.606], ["N", 0.8336, 0.5003, 0.6069], ["N", 0.998, 0.8333, 0.6076], ["N", 0.0011, 0.3323, 0.6078], ["Ga", 0.1663, 0.6669, 0.5639], ["Ga", 0.333, 0.9993, 0.564], ["Ga", 0.166, 0.1666, 0.5641], ["Ga", 0.3326, 0.5001, 0.5644], ["Ga", 0.5006, 0.8332, 0.5635], ["Ga", 0.4997, 0.3329, 0.5641], ["Ga", 0.6666, 0.6669, 0.5637], ["Ga", 0.833, 0.9997, 0.5644], ["Ga", 0.6676, 0.167, 0.5634], ["Ga", 0.8336, 0.5002, 0.5638], ["Ga", 0.0, 0.8336, 0.5642], ["Ga", 0.0002, 0.3331, 0.5643], ["N", 0.0, 0.5, 0.55], ["N", 0.1667, 0.8333, 0.55], ["N", 0.0, 0.0, 0.55], ["N", 0.1667, 0.3333, 0.55], ["N", 0.3333, 0.6667, 0.55], ["N", 0.3333, 0.1667, 0.55], ["N", 0.5, 0.5, 0.55], ["N", 0.6667, 0.8333, 0.55], ["N", 0.5, 0.0, 0.55], ["N", 0.6667, 0.3333, 0.55], ["N", 0.8333, 0.6667, 0.55], ["N", 0.8333, 0.1667, 0.55], ["Ga", 0.0, 0.5, 0.5066], ["Ga", 0.1667, 0.8333, 0.5066], ["Ga", 0.0, 0.0, 0.5066], ["Ga", 0.1667, 0.3333, 0.5066], ["Ga", 0.3333, 0.6667, 0.5066], ["Ga", 0.3333, 0.1667, 0.5066], ["Ga", 0.5, 0.5, 0.5066], ["Ga", 0.6667, 0.8333, 0.5066], ["Ga", 0.5, 0.0, 0.5066], ["Ga", 0.6667, 0.3333, 0.5066], ["Ga", 0.8333, 0.6667, 0.5066], ["Ga", 0.8333, 0.1667, 0.5066], ["N", 0.1667, 0.6667, 0.4924], ["N", 0.3333, 1.0, 0.4924], ["N", 0.1667, 0.1667, 0.4924], ["N", 0.3333, 0.5, 0.4924], ["N", 0.5, 0.8333, 0.4924], ["N", 0.5, 0.3333, 0.4924], ["N", 0.6667, 0.6667, 0.4924], ["N", 0.8333, 1.0, 0.4924], ["N", 0.6667, 0.1667, 0.4924], ["N", 0.8333, 0.5, 0.4924], ["N", 0.0, 0.8333, 0.4924], ["N", 1.0, 0.3333, 0.4924], ["Ga", 0.1667, 0.6667, 0.4491], ["Ga", 0.3333, 1.0, 0.4491], ["Ga", 0.1667, 0.1667, 0.4491], ["Ga", 0.3333, 0.5, 0.4491], ["Ga", 0.5, 0.8333, 0.4491], ["Ga", 0.5, 0.3333, 0.4491], ["Ga", 0.6667, 0.6667, 0.4491], ["Ga", 0.8333, 1.0, 0.4491], ["Ga", 0.6667, 0.1667, 0.4491], ["Ga", 0.8333, 0.5, 0.4491], ["Ga", 0.0, 0.8333, 0.4491], ["Ga", 1.0, 0.3333, 0.4491], ["N", 0.0, 0.5, 0.4349], ["N", 0.1667, 0.8333, 0.4349], ["N", 0.0, 0.0, 0.4349], ["N", 0.1667, 0.3333, 0.4349], ["N", 0.3333, 0.6667, 0.4349], ["N", 0.3333, 0.1667, 0.4349], ["N", 0.5, 0.5, 0.4349], ["N", 0.6667, 0.8333, 0.4349], ["N", 0.5, 0.0, 0.4349], ["N", 0.6667, 0.3333, 0.4349], ["N", 0.8333, 0.6667, 0.4349], ["N", 0.8333, 0.1667, 0.4349], ["Ga", 0.0, 0.5, 0.3915], ["Ga", 0.1667, 0.8333, 0.3915], ["Ga", 0.0, 0.0, 0.3915], ["Ga", 0.1667, 0.3333, 0.3915], ["Ga", 0.3333, 0.6667, 0.3915], ["Ga", 0.3333, 0.1667, 0.3915], ["Ga", 0.5, 0.5, 0.3915], ["Ga", 0.6667, 0.8333, 0.3915], ["Ga", 0.5, 0.0, 0.3915], ["Ga", 0.6667, 0.3333, 0.3915], ["Ga", 0.8333, 0.6667, 0.3915], ["Ga", 0.8333, 0.1667, 0.3915], ["N", 0.1667, 0.6667, 0.3773], ["N", 0.3333, 1.0, 0.3773], ["N", 0.1667, 0.1667, 0.3773], ["N", 0.3333, 0.5, 0.3773], ["N", 0.5, 0.8333, 0.3773], ["N", 0.5, 0.3333, 0.3773], ["N", 0.6667, 0.6667, 0.3773], ["N", 0.8333, 1.0, 0.3773], ["N", 0.6667, 0.1667, 0.3773], ["N", 0.8333, 0.5, 0.3773], ["N", 0.0, 0.8333, 0.3773], ["N", 1.0, 0.3333, 0.3773], ["H", 0.3333, 1.0, 0.3547], ["H", 0.1667, 0.1667, 0.3547], ["H", 0.3333, 0.5, 0.3547], ["H", 0.5, 0.8333, 0.3547], ["H", 0.6667, 0.6667, 0.3547], ["H", 0.6667, 0.1667, 0.3547], ["H", 0.8333, 0.5, 0.3547], ["H", 0.0, 0.8333, 0.3547], ["H", 1.0, 0.3333, 0.3547], ["Ga", 0.9973, 0.4987, 0.0028], ["Ga", 0.1633, 0.8346, 0.0028], ["Ga", 0.9997, 0.0013, 0.0001], ["Ga", 0.1683, 0.3359, 0.0009], ["Ga", 0.3323, 0.6681, 0.0086], ["Ga", 0.3334, 0.1694, 0.9977], ["Ga", 0.4981, 0.5013, 0.9998], ["Ga", 0.6673, 0.8426, 0.0009], ["Ga", 0.4965, 0.0022, 0.997], ["Ga", 0.6648, 0.334, 0.9961], ["Ga", 0.837, 0.6688, 0.0017], ["Ga", 0.8306, 0.166, 0.0014], ["N", 0.1647, 0.6662, 0.016], ["N", 0.3332, 0.0034, 0.0136], ["N", 0.169, 0.1695, 0.0136], ["N", 0.3342, 0.502, 0.0155], ["N", 0.4979, 0.8379, 0.0144], ["N", 0.4994, 0.3352, 0.0128], ["N", 0.6663, 0.6709, 0.0131], ["N", 0.8344, 0.0024, 0.0153], ["N", 0.662, 0.167, 0.0131], ["N", 0.8287, 0.497, 0.0144], ["N", 0.9987, 0.8355, 0.016], ["N", 0.9999, 0.3326, 0.015], ["Ga", 0.1649, 0.6666, 0.0593], ["Ga", 0.3345, 0.0016, 0.057], ["Ga", 0.1675, 0.1664, 0.0571], ["Ga", 0.3337, 0.4984, 0.0589], ["Ga", 0.5019, 0.8365, 0.0584], ["Ga", 0.5003, 0.3329, 0.0566], ["Ga", 0.6667, 0.6672, 0.0571], ["Ga", 0.8343, 0.0006, 0.058], ["Ga", 0.6657, 0.1673, 0.0566], ["Ga", 0.8312, 0.4986, 0.0576], ["Ga", 0.9994, 0.8339, 0.0584], ["Ga", 0.9999, 0.3326, 0.058], ["N", 0.0, 0.5, 0.0717], ["N", 0.1667, 0.8333, 0.0717], ["N", 0.0, 0.0, 0.0717], ["N", 0.1667, 0.3333, 0.0717], ["N", 0.3333, 0.6667, 0.0717], ["N", 0.3333, 0.1667, 0.0717], ["N", 0.5, 0.5, 0.0717], ["N", 0.6667, 0.8333, 0.0717], ["N", 0.5, 0.0, 0.0717], ["N", 0.6667, 0.3333, 0.0717], ["N", 0.8333, 0.6667, 0.0717], ["N", 0.8333, 0.1667, 0.0717], ["Ga", 0.0, 0.5, 0.1151], ["Ga", 0.1667, 0.8333, 0.1151], ["Ga", 0.0, 0.0, 0.1151], ["Ga", 0.1667, 0.3333, 0.1151], ["Ga", 0.3333, 0.6667, 0.1151], ["Ga", 0.3333, 0.1667, 0.1151], ["Ga", 0.5, 0.5, 0.1151], ["Ga", 0.6667, 0.8333, 0.1151], ["Ga", 0.5, 0.0, 0.1151], ["Ga", 0.6667, 0.3333, 0.1151], ["Ga", 0.8333, 0.6667, 0.1151], ["Ga", 0.8333, 0.1667, 0.1151], ["N", 0.1667, 0.6667, 0.1293], ["N", 0.3333, 1.0, 0.1293], ["N", 0.1667, 0.1667, 0.1293], ["N", 0.3333, 0.5, 0.1293], ["N", 0.5, 0.8333, 0.1293], ["N", 0.5, 0.3333, 0.1293], ["N", 0.6667, 0.6667, 0.1293], ["N", 0.8333, 1.0, 0.1293], ["N", 0.6667, 0.1667, 0.1293], ["N", 0.8333, 0.5, 0.1293], ["N", 0.0, 0.8333, 0.1293], ["N", 1.0, 0.3333, 0.1293], ["Ga", 0.1667, 0.6667, 0.1726], ["Ga", 0.3333, 1.0, 0.1726], ["Ga", 0.1667, 0.1667, 0.1726], ["Ga", 0.3333, 0.5, 0.1726], ["Ga", 0.5, 0.8333, 0.1726], ["Ga", 0.5, 0.3333, 0.1726], ["Ga", 0.6667, 0.6667, 0.1726], ["Ga", 0.8333, 1.0, 0.1726], ["Ga", 0.6667, 0.1667, 0.1726], ["Ga", 0.8333, 0.5, 0.1726], ["Ga", 0.0, 0.8333, 0.1726], ["Ga", 1.0, 0.3333, 0.1726], ["N", 0.0, 0.5, 0.1868], ["N", 0.1667, 0.8333, 0.1868], ["N", 0.0, 0.0, 0.1868], ["N", 0.1667, 0.3333, 0.1868], ["N", 0.3333, 0.6667, 0.1868], ["N", 0.3333, 0.1667, 0.1868], ["N", 0.5, 0.5, 0.1868], ["N", 0.6667, 0.8333, 0.1868], ["N", 0.5, 0.0, 0.1868], ["N", 0.6667, 0.3333, 0.1868], ["N", 0.8333, 0.6667, 0.1868], ["N", 0.8333, 0.1667, 0.1868], ["Ga", 0.0, 0.5, 0.2302], ["Ga", 0.1667, 0.8333, 0.2302], ["Ga", 0.0, 0.0, 0.2302], ["Ga", 0.1667, 0.3333, 0.2302], ["Ga", 0.3333, 0.6667, 0.2302], ["Ga", 0.3333, 0.1667, 0.2302], ["Ga", 0.5, 0.5, 0.2302], ["Ga", 0.6667, 0.8333, 0.2302], ["Ga", 0.5, 0.0, 0.2302], ["Ga", 0.6667, 0.3333, 0.2302], ["Ga", 0.8333, 0.6667, 0.2302], ["Ga", 0.8333, 0.1667, 0.2302], ["N", 0.1667, 0.6667, 0.2444], ["N", 0.3333, 1.0, 0.2444], ["N", 0.1667, 0.1667, 0.2444], ["N", 0.3333, 0.5, 0.2444], ["N", 0.5, 0.8333, 0.2444], ["N", 0.5, 0.3333, 0.2444], ["N", 0.6667, 0.6667, 0.2444], ["N", 0.8333, 1.0, 0.2444], ["N", 0.6667, 0.1667, 0.2444], ["N", 0.8333, 0.5, 0.2444], ["N", 0.0, 0.8333, 0.2444], ["N", 1.0, 0.3333, 0.2444], ["H", 0.3333, 1.0, 0.267], ["H", 0.1667, 0.1667, 0.267], ["H", 0.3333, 0.5, 0.267], ["H", 0.5, 0.8333, 0.267], ["H", 0.6667, 0.6667, 0.267], ["H", 0.6667, 0.1667, 0.267], ["H", 0.8333, 0.5, 0.267], ["H", 0.0, 0.8333, 0.267], ["H", 1.0, 0.3333, 0.267], ["O", 0.8599, 0.0363, 0.8449], ["O", 0.4278, 0.1782, 0.8365], ["Tm", 0.8853, 0.7009, 0.8109], ["O", 0.1858, 0.7654, 0.9041], ["O", 0.4691, 0.5959, 0.7225], ["Tm", 0.8772, 0.1955, 0.7517], ["O", 0.6602, 0.3341, 0.9549], ["Tm", 0.0362, 0.7917, 0.8723], ["O", 0.8728, 0.586, 0.8969], ["O", 0.0403, 0.4086, 0.8985], ["O", 0.1554, 0.9872, 0.7287], ["O", 0.6427, 0.4731, 0.7135], ["O", 0.6879, 0.3594, 0.8524], ["O", 0.6941, 0.0273, 0.7197], ["Tm", 0.8194, 0.9875, 0.6877], ["O", 0.0457, 0.8438, 0.7845], ["O", 0.3559, 0.2943, 0.7206], ["O", 0.9986, 0.629, 0.841], ["O", 0.4835, 0.7742, 0.7735], ["O", 0.7677, 0.2032, 0.8905], ["Tm", 0.14, 0.2625, 0.7993], ["O", 0.1835, 0.3668, 0.9608], ["Tm", 0.8926, 0.4262, 0.8715], ["O", 0.9648, 0.6431, 0.7303], ["O", 0.5445, 0.5096, 0.8345], ["Tm", 0.3493, 0.8824, 0.6845], ["Tm", 0.7177, 0.8623, 0.8723], ["O", 0.5768, 0.7986, 0.8307], ["Tm", 0.5862, 0.3521, 0.8098], ["Tm", 0.3763, 0.8033, 0.8118], ["O", 0.1257, 0.971, 0.9043], ["Tm", 0.6762, 0.0248, 0.9312], ["O", 0.6604, 0.8572, 0.9603], ["O", 0.343, 0.1676, 0.9558], ["O", 0.9989, 0.4981, 0.6619], ["Tm", 0.3336, 0.5355, 0.6834], ["O", 0.5772, 0.259, 0.7659], ["Tm", 0.6651, 0.1658, 0.6895], ["O", 0.6555, 0.6862, 0.9006], ["O", 0.1546, 0.8113, 0.9632], ["O", 0.9998, 0.498, 0.9621], ["Tm", 0.3399, 0.4915, 0.8473], ["Tm", 0.9827, 0.2089, 0.8728], ["O", 0.348, 0.9663, 0.7819], ["O", 0.4862, 0.9925, 0.9559], ["Tm", 0.2729, 0.1507, 0.874], ["Tm", 0.9528, 0.9208, 0.7538], ["O", 0.6976, 0.0819, 0.7807], ["Tm", 0.0005, 0.3345, 0.9407], ["Ga", 0.4975, 0.459, 0.7382], ["O", 0.8354, 0.1706, 0.663], ["O", 0.0046, 0.9857, 0.9607], ["Tm", 0.6771, 0.6668, 0.6905], ["Tm", 0.9975, 0.651, 0.9368], ["Tm", 0.7628, 0.9657, 0.8053], ["Tm", 0.669, 0.5337, 0.8754], ["O", 0.4918, 0.5169, 0.9591], ["Tm", 0.3669, 0.1404, 0.7499], ["Tm", 0.0321, 0.5045, 0.808], ["Tm", 0.3319, 0.4204, 0.925], ["Tm", 0.1539, 0.7959, 0.7525], ["Tm", 0.6791, 0.6912, 0.9447], ["O", 0.4775, 0.3707, 0.9026], ["Tm", 0.9854, 0.6563, 0.6839], ["O", 0.1766, 0.4916, 0.7143], ["O", 0.5269, 0.0067, 0.6596], ["Tm", 0.2921, 0.9603, 0.9338], ["O", 0.6637, 0.8149, 0.6625], ["O", 0.9556, 0.0844, 0.7789], ["O", 0.3161, 0.155, 0.6619], ["O", 0.8321, 0.496, 0.7929], ["O", 0.8199, 0.8335, 0.7167], ["O", 0.5604, 0.9103, 0.8923], ["Ga", 0.0301, 0.0467, 0.924], ["O", 0.8288, 0.7462, 0.8535], ["O", 0.1573, 0.8272, 0.6635], ["O", 0.9966, 0.0072, 0.6627], ["O", 0.358, 0.5636, 0.8914], ["O", 0.832, 0.1664, 0.9609], ["O", 0.4678, 0.0863, 0.7136], ["O", 0.6613, 0.3191, 0.661], ["O", 0.7755, 0.7917, 0.7868], ["O", 0.2644, 0.6303, 0.8401], ["O", 0.3256, 0.4834, 0.794], ["O", 0.9787, 0.342, 0.8379], ["Tm", 0.77, 0.4471, 0.7471], ["O", 0.151, 0.2227, 0.9064], ["Tm", 0.3471, 0.7521, 0.8811], ["Tm", 0.5278, 0.966, 0.7504], ["O", 0.0513, 0.3724, 0.7735], ["O", 0.8423, 0.6675, 0.9609], ["O", 0.4952, 0.497, 0.6625], ["O", 0.834, 0.3242, 0.7203], ["O", 0.1559, 0.9716, 0.8437], ["Tm", 0.494, 0.3199, 0.681], ["Ga", 0.5066, 0.2667, 0.9324], ["Ga", 0.2803, 0.0416, 0.8128], ["O", 0.8641, 0.0146, 0.9064], ["O", 0.2643, 0.1702, 0.7876], ["O", 0.9926, 0.1574, 0.7152], ["O", 0.1915, 0.671, 0.7823], ["O", 0.1954, 0.2724, 0.8468], ["O", 0.5921, 0.4982, 0.7727], ["Tm", 0.5561, 0.6458, 0.7961], ["O", 0.4005, 0.9239, 0.8488], ["Tm", 0.5664, 0.1191, 0.8671], ["O", 0.44, 0.1205, 0.9021], ["Tm", 0.0056, 0.3446, 0.6896], ["Tm", 0.1552, 0.1285, 0.693], ["Tm", 0.2824, 0.5835, 0.7542], ["O", 0.325, 0.7959, 0.7276], ["O", 0.8221, 0.6551, 0.6616], ["O", 0.3386, 0.701, 0.6615], ["O", 0.174, 0.3339, 0.6644]]}, "structure_after_r2scan": {"lattice_angstrom": [[9.567, 5.524, 0.0], [-9.567, 5.524, 0.0], [0.0, 0.0, 45.13]], "sites_fractional": [["Ga", 0.001, 0.4981, 0.6212], ["Ga", 0.1635, 0.8312, 0.6218], ["Ga", 0.9995, 0.9984, 0.622], ["Ga", 0.1679, 0.3299, 0.6225], ["Ga", 0.3337, 0.6742, 0.6206], ["Ga", 0.3285, 0.1589, 0.6208], ["Ga", 0.5002, 0.5011, 0.6199], ["Ga", 0.6639, 0.8295, 0.6221], ["Ga", 0.5063, 0.0012, 0.6197], ["Ga", 0.6713, 0.3319, 0.6203], ["Ga", 0.8308, 0.6643, 0.6206], ["Ga", 0.8337, 0.1651, 0.6216], ["N", 0.1644, 0.6664, 0.6069], ["N", 0.3333, 0.9955, 0.6074], ["N", 0.166, 0.1651, 0.6071], ["N", 0.332, 0.5017, 0.6083], ["N", 0.5026, 0.8331, 0.6062], ["N", 0.4989, 0.3307, 0.6082], ["N", 0.6659, 0.6652, 0.6066], ["N", 0.8318, 0.9973, 0.6079], ["N", 0.6711, 0.1675, 0.606], ["N", 0.8352, 0.4996, 0.6069], ["N", 0.9986, 0.8322, 0.6075], ["N", 0.0022, 0.3314, 0.6079], ["Ga", 0.1662, 0.6668, 0.564], ["Ga", 0.3331, 0.999, 0.5642], ["Ga", 0.1662, 0.1666, 0.5642], ["Ga", 0.3325, 0.5002, 0.5645], ["Ga", 0.5008, 0.8332, 0.5637], ["Ga", 0.4998, 0.3328, 0.5644], ["Ga", 0.6669, 0.6672, 0.5638], ["Ga", 0.833, 0.9996, 0.5647], ["Ga", 0.6677, 0.1668, 0.5635], ["Ga", 0.8339, 0.5002, 0.564], ["Ga", 0.0001, 0.8335, 0.5643], ["Ga", 0.0003, 0.333, 0.5645], ["N", 0.0, 0.5, 0.55], ["N", 0.1667, 0.8333, 0.55], ["N", 0.0, 0.0, 0.55], ["N", 0.1667, 0.3333, 0.55], ["N", 0.3333, 0.6667, 0.55], ["N", 0.3333, 0.1667, 0.55], ["N", 0.5, 0.5, 0.55], ["N", 0.6667, 0.8333, 0.55], ["N", 0.5, 0.0, 0.55], ["N", 0.6667, 0.3333, 0.55], ["N", 0.8333, 0.6667, 0.55], ["N", 0.8333, 0.1667, 0.55], ["Ga", 0.0, 0.5, 0.5066], ["Ga", 0.1667, 0.8333, 0.5066], ["Ga", 0.0, 0.0, 0.5066], ["Ga", 0.1667, 0.3333, 0.5066], ["Ga", 0.3333, 0.6667, 0.5066], ["Ga", 0.3333, 0.1667, 0.5066], ["Ga", 0.5, 0.5, 0.5066], ["Ga", 0.6667, 0.8333, 0.5066], ["Ga", 0.5, 0.0, 0.5066], ["Ga", 0.6667, 0.3333, 0.5066], ["Ga", 0.8333, 0.6667, 0.5066], ["Ga", 0.8333, 0.1667, 0.5066], ["N", 0.1667, 0.6667, 0.4924], ["N", 0.3333, 1.0, 0.4924], ["N", 0.1667, 0.1667, 0.4924], ["N", 0.3333, 0.5, 0.4924], ["N", 0.5, 0.8333, 0.4924], ["N", 0.5, 0.3333, 0.4924], ["N", 0.6667, 0.6667, 0.4924], ["N", 0.8333, 1.0, 0.4924], ["N", 0.6667, 0.1667, 0.4924], ["N", 0.8333, 0.5, 0.4924], ["N", 0.0, 0.8333, 0.4924], ["N", 1.0, 0.3333, 0.4924], ["Ga", 0.1667, 0.6667, 0.4491], ["Ga", 0.3333, 1.0, 0.4491], ["Ga", 0.1667, 0.1667, 0.4491], ["Ga", 0.3333, 0.5, 0.4491], ["Ga", 0.5, 0.8333, 0.4491], ["Ga", 0.5, 0.3333, 0.4491], ["Ga", 0.6667, 0.6667, 0.4491], ["Ga", 0.8333, 1.0, 0.4491], ["Ga", 0.6667, 0.1667, 0.4491], ["Ga", 0.8333, 0.5, 0.4491], ["Ga", 0.0, 0.8333, 0.4491], ["Ga", 1.0, 0.3333, 0.4491], ["N", 0.0, 0.5, 0.4349], ["N", 0.1667, 0.8333, 0.4349], ["N", 0.0, 0.0, 0.4349], ["N", 0.1667, 0.3333, 0.4349], ["N", 0.3333, 0.6667, 0.4349], ["N", 0.3333, 0.1667, 0.4349], ["N", 0.5, 0.5, 0.4349], ["N", 0.6667, 0.8333, 0.4349], ["N", 0.5, 0.0, 0.4349], ["N", 0.6667, 0.3333, 0.4349], ["N", 0.8333, 0.6667, 0.4349], ["N", 0.8333, 0.1667, 0.4349], ["Ga", 0.0, 0.5, 0.3915], ["Ga", 0.1667, 0.8333, 0.3915], ["Ga", 0.0, 0.0, 0.3915], ["Ga", 0.1667, 0.3333, 0.3915], ["Ga", 0.3333, 0.6667, 0.3915], ["Ga", 0.3333, 0.1667, 0.3915], ["Ga", 0.5, 0.5, 0.3915], ["Ga", 0.6667, 0.8333, 0.3915], ["Ga", 0.5, 0.0, 0.3915], ["Ga", 0.6667, 0.3333, 0.3915], ["Ga", 0.8333, 0.6667, 0.3915], ["Ga", 0.8333, 0.1667, 0.3915], ["N", 0.1667, 0.6667, 0.3773], ["N", 0.3333, 1.0, 0.3773], ["N", 0.1667, 0.1667, 0.3773], ["N", 0.3333, 0.5, 0.3773], ["N", 0.5, 0.8333, 0.3773], ["N", 0.5, 0.3333, 0.3773], ["N", 0.6667, 0.6667, 0.3773], ["N", 0.8333, 1.0, 0.3773], ["N", 0.6667, 0.1667, 0.3773], ["N", 0.8333, 0.5, 0.3773], ["N", 0.0, 0.8333, 0.3773], ["N", 1.0, 0.3333, 0.3773], ["H", 0.3333, 1.0, 0.3547], ["H", 0.1667, 0.1667, 0.3547], ["H", 0.3333, 0.5, 0.3547], ["H", 0.5, 0.8333, 0.3547], ["H", 0.6667, 0.6667, 0.3547], ["H", 0.6667, 0.1667, 0.3547], ["H", 0.8333, 0.5, 0.3547], ["H", 0.0, 0.8333, 0.3547], ["H", 1.0, 0.3333, 0.3547], ["Ga", 0.9956, 0.4954, 0.0035], ["Ga", 0.1649, 0.8322, 0.0019], ["Ga", 0.0028, 0.0013, 0.9996], ["Ga", 0.1683, 0.3389, 0.0005], ["Ga", 0.3323, 0.6674, 0.0078], ["Ga", 0.3345, 0.172, 0.9975], ["Ga", 0.5013, 0.5027, 0.9993], ["Ga", 0.668, 0.84, 0.0008], ["Ga", 0.4977, 0.0031, 0.9972], ["Ga", 0.6672, 0.3357, 0.9959], ["Ga", 0.8403, 0.6679, 0.001], ["Ga", 0.8343, 0.1668, 0.0012], ["N", 0.1649, 0.6645, 0.0162], ["N", 0.3335, 0.0044, 0.0131], ["N", 0.1701, 0.1717, 0.0134], ["N", 0.3375, 0.5032, 0.0154], ["N", 0.4989, 0.8377, 0.0142], ["N", 0.5011, 0.3358, 0.0127], ["N", 0.6692, 0.6706, 0.0132], ["N", 0.8362, 0.0009, 0.0149], ["N", 0.665, 0.1681, 0.0128], ["N", 0.8281, 0.4968, 0.0151], ["N", 0.0019, 0.8356, 0.0156], ["N", 0.0006, 0.3311, 0.016], ["Ga", 0.1651, 0.6665, 0.0591], ["Ga", 0.3342, 0.0017, 0.0566], ["Ga", 0.1676, 0.167, 0.0567], ["Ga", 0.334, 0.4986, 0.0585], ["Ga", 0.5018, 0.8363, 0.0581], ["Ga", 0.5006, 0.3331, 0.0563], ["Ga", 0.6672, 0.667, 0.0569], ["Ga", 0.8347, 0.0006, 0.0576], ["Ga", 0.6662, 0.1677, 0.0563], ["Ga", 0.8308, 0.4987, 0.0576], ["Ga", 0.9998, 0.8338, 0.0579], ["Ga", 1.0, 0.3323, 0.0582], ["N", 0.0, 0.5, 0.0717], ["N", 0.1667, 0.8333, 0.0717], ["N", 0.0, 0.0, 0.0717], ["N", 0.1667, 0.3333, 0.0717], ["N", 0.3333, 0.6667, 0.0717], ["N", 0.3333, 0.1667, 0.0717], ["N", 0.5, 0.5, 0.0717], ["N", 0.6667, 0.8333, 0.0717], ["N", 0.5, 0.0, 0.0717], ["N", 0.6667, 0.3333, 0.0717], ["N", 0.8333, 0.6667, 0.0717], ["N", 0.8333, 0.1667, 0.0717], ["Ga", 0.0, 0.5, 0.1151], ["Ga", 0.1667, 0.8333, 0.1151], ["Ga", 0.0, 0.0, 0.1151], ["Ga", 0.1667, 0.3333, 0.1151], ["Ga", 0.3333, 0.6667, 0.1151], ["Ga", 0.3333, 0.1667, 0.1151], ["Ga", 0.5, 0.5, 0.1151], ["Ga", 0.6667, 0.8333, 0.1151], ["Ga", 0.5, 0.0, 0.1151], ["Ga", 0.6667, 0.3333, 0.1151], ["Ga", 0.8333, 0.6667, 0.1151], ["Ga", 0.8333, 0.1667, 0.1151], ["N", 0.1667, 0.6667, 0.1293], ["N", 0.3333, 1.0, 0.1293], ["N", 0.1667, 0.1667, 0.1293], ["N", 0.3333, 0.5, 0.1293], ["N", 0.5, 0.8333, 0.1293], ["N", 0.5, 0.3333, 0.1293], ["N", 0.6667, 0.6667, 0.1293], ["N", 0.8333, 1.0, 0.1293], ["N", 0.6667, 0.1667, 0.1293], ["N", 0.8333, 0.5, 0.1293], ["N", 0.0, 0.8333, 0.1293], ["N", 1.0, 0.3333, 0.1293], ["Ga", 0.1667, 0.6667, 0.1726], ["Ga", 0.3333, 1.0, 0.1726], ["Ga", 0.1667, 0.1667, 0.1726], ["Ga", 0.3333, 0.5, 0.1726], ["Ga", 0.5, 0.8333, 0.1726], ["Ga", 0.5, 0.3333, 0.1726], ["Ga", 0.6667, 0.6667, 0.1726], ["Ga", 0.8333, 1.0, 0.1726], ["Ga", 0.6667, 0.1667, 0.1726], ["Ga", 0.8333, 0.5, 0.1726], ["Ga", 0.0, 0.8333, 0.1726], ["Ga", 1.0, 0.3333, 0.1726], ["N", 0.0, 0.5, 0.1868], ["N", 0.1667, 0.8333, 0.1868], ["N", 0.0, 0.0, 0.1868], ["N", 0.1667, 0.3333, 0.1868], ["N", 0.3333, 0.6667, 0.1868], ["N", 0.3333, 0.1667, 0.1868], ["N", 0.5, 0.5, 0.1868], ["N", 0.6667, 0.8333, 0.1868], ["N", 0.5, 0.0, 0.1868], ["N", 0.6667, 0.3333, 0.1868], ["N", 0.8333, 0.6667, 0.1868], ["N", 0.8333, 0.1667, 0.1868], ["Ga", 0.0, 0.5, 0.2302], ["Ga", 0.1667, 0.8333, 0.2302], ["Ga", 0.0, 0.0, 0.2302], ["Ga", 0.1667, 0.3333, 0.2302], ["Ga", 0.3333, 0.6667, 0.2302], ["Ga", 0.3333, 0.1667, 0.2302], ["Ga", 0.5, 0.5, 0.2302], ["Ga", 0.6667, 0.8333, 0.2302], ["Ga", 0.5, 0.0, 0.2302], ["Ga", 0.6667, 0.3333, 0.2302], ["Ga", 0.8333, 0.6667, 0.2302], ["Ga", 0.8333, 0.1667, 0.2302], ["N", 0.1667, 0.6667, 0.2444], ["N", 0.3333, 1.0, 0.2444], ["N", 0.1667, 0.1667, 0.2444], ["N", 0.3333, 0.5, 0.2444], ["N", 0.5, 0.8333, 0.2444], ["N", 0.5, 0.3333, 0.2444], ["N", 0.6667, 0.6667, 0.2444], ["N", 0.8333, 1.0, 0.2444], ["N", 0.6667, 0.1667, 0.2444], ["N", 0.8333, 0.5, 0.2444], ["N", 0.0, 0.8333, 0.2444], ["N", 1.0, 0.3333, 0.2444], ["H", 0.3333, 1.0, 0.267], ["H", 0.1667, 0.1667, 0.267], ["H", 0.3333, 0.5, 0.267], ["H", 0.5, 0.8333, 0.267], ["H", 0.6667, 0.6667, 0.267], ["H", 0.6667, 0.1667, 0.267], ["H", 0.8333, 0.5, 0.267], ["H", 0.0, 0.8333, 0.267], ["H", 1.0, 0.3333, 0.267], ["O", 0.8124, 0.0312, 0.8463], ["O", 0.4388, 0.163, 0.8355], ["Tm", 0.8938, 0.6983, 0.8112], ["O", 0.1886, 0.7923, 0.903], ["O", 0.4743, 0.5881, 0.7224], ["Tm", 0.8831, 0.1905, 0.7529], ["O", 0.658, 0.335, 0.9548], ["Tm", 0.0316, 0.803, 0.8737], ["O", 0.8677, 0.6006, 0.8976], ["O", 0.0576, 0.503, 0.9076], ["O", 0.1635, 0.9794, 0.7283], ["O", 0.6491, 0.4673, 0.7126], ["O", 0.692, 0.3463, 0.8554], ["O", 0.7027, 0.026, 0.7197], ["Tm", 0.8257, 0.9852, 0.6879], ["O", 0.0562, 0.8429, 0.7847], ["O", 0.3629, 0.2864, 0.72], ["O", 0.005, 0.6351, 0.843], ["O", 0.493, 0.7665, 0.7733], ["O", 0.8195, 0.2223, 0.8971], ["Tm", 0.1533, 0.2572, 0.7993], ["O", 0.1856, 0.3846, 0.9614], ["Tm", 0.9056, 0.4393, 0.8745], ["O", 0.9667, 0.6396, 0.7313], ["O", 0.5494, 0.4936, 0.8332], ["Tm", 0.3487, 0.8814, 0.6847], ["Tm", 0.698, 0.842, 0.8726], ["O", 0.5616, 0.7668, 0.8313], ["Tm", 0.5996, 0.3419, 0.8103], ["Tm", 0.3814, 0.7923, 0.8118], ["O", 0.1416, 0.0045, 0.9024], ["Tm", 0.6755, 0.0179, 0.933], ["O", 0.6607, 0.8494, 0.9601], ["O", 0.3449, 0.1776, 0.9553], ["O", 0.0027, 0.4963, 0.6621], ["Tm", 0.3366, 0.5362, 0.6834], ["O", 0.5876, 0.2505, 0.7657], ["Tm", 0.6683, 0.1634, 0.6903], ["O", 0.6267, 0.6602, 0.8994], ["O", 0.1683, 0.8024, 0.9627], ["O", 0.9783, 0.4776, 0.9642], ["Tm", 0.3493, 0.4934, 0.8482], ["Tm", 0.9709, 0.1882, 0.8714], ["O", 0.3551, 0.957, 0.7811], ["O", 0.4887, 0.9962, 0.9563], ["Tm", 0.2948, 0.1559, 0.8712], ["Tm", 0.9602, 0.9179, 0.754], ["O", 0.7002, 0.0706, 0.7804], ["Tm", 0.9959, 0.3328, 0.9368], ["Ga", 0.503, 0.4504, 0.7375], ["O", 0.8378, 0.1668, 0.663], ["O", 0.029, 0.9884, 0.9606], ["Tm", 0.6783, 0.6641, 0.6912], ["Tm", 0.0093, 0.6381, 0.9356], ["Tm", 0.7571, 0.9496, 0.8047], ["Tm", 0.6682, 0.5256, 0.8747], ["O", 0.5009, 0.5198, 0.9585], ["Tm", 0.3774, 0.135, 0.7499], ["Tm", 0.0439, 0.5041, 0.8107], ["Tm", 0.3315, 0.4225, 0.9263], ["Tm", 0.1599, 0.7891, 0.7524], ["Tm", 0.6921, 0.6917, 0.9425], ["O", 0.4596, 0.3557, 0.9005], ["Tm", 0.9824, 0.6522, 0.6844], ["O", 0.1801, 0.4802, 0.7149], ["O", 0.5273, 0.0062, 0.6596], ["Tm", 0.289, 0.9685, 0.9344], ["O", 0.6665, 0.8125, 0.6626], ["O", 0.9587, 0.0766, 0.7811], ["O", 0.32, 0.149, 0.6617], ["O", 0.8376, 0.4888, 0.7946], ["O", 0.8299, 0.8299, 0.716], ["O", 0.5577, 0.9116, 0.8928], ["Ga", 0.0282, 0.0522, 0.9247], ["O", 0.8233, 0.7467, 0.8523], ["O", 0.1546, 0.8224, 0.6633], ["O", 0.003, 0.0083, 0.6624], ["O", 0.3445, 0.557, 0.8919], ["O", 0.8401, 0.1588, 0.961], ["O", 0.471, 0.0721, 0.7143], ["O", 0.6661, 0.3163, 0.6607], ["O", 0.7813, 0.7822, 0.7854], ["O", 0.2579, 0.6193, 0.8397], ["O", 0.3325, 0.4756, 0.7934], ["O", 0.992, 0.3506, 0.8436], ["Tm", 0.7767, 0.4454, 0.748], ["O", 0.1135, 0.2385, 0.9106], ["Tm", 0.3292, 0.7425, 0.8818], ["Tm", 0.5321, 0.9547, 0.7497], ["O", 0.0553, 0.3649, 0.7761], ["O", 0.8523, 0.6673, 0.9607], ["O", 0.4978, 0.4992, 0.6618], ["O", 0.8409, 0.3206, 0.7209], ["O", 0.1595, 0.9701, 0.8426], ["Tm", 0.4987, 0.3225, 0.6791], ["Ga", 0.5076, 0.2667, 0.9314], ["Ga", 0.2842, 0.0273, 0.8119], ["O", 0.8535, 0.9756, 0.9064], ["O", 0.2738, 0.1627, 0.7876], ["O", 0.9988, 0.1508, 0.7161], ["O", 0.1967, 0.6639, 0.7825], ["O", 0.2032, 0.2688, 0.8473], ["O", 0.6014, 0.4871, 0.7714], ["Tm", 0.5605, 0.6305, 0.795], ["O", 0.4022, 0.9145, 0.8485], ["Tm", 0.5741, 0.1033, 0.8671], ["O", 0.4551, 0.1194, 0.902], ["Tm", 0.0086, 0.3405, 0.6898], ["Tm", 0.1612, 0.1221, 0.6936], ["Tm", 0.2863, 0.5752, 0.7544], ["O", 0.3276, 0.7821, 0.7269], ["O", 0.8201, 0.65, 0.6612], ["O", 0.3385, 0.7003, 0.6611], ["O", 0.1792, 0.3341, 0.6642]]}, "definitions": "The barrier for holes is the channel's valence edge less the insulator's, and that for electrons is the insulator's conduction edge less the channel's. By our own rule, the glass's valence edge passes over one filled level for every 20 anions, which in oxides usually puts it 0.2 to 0.7 eV under the highest, and with nitrogen can put it further. Its conduction edge passes over up to as many empty levels that are spread over fewer than ten atoms.", "run_times": ["r²SCAN and HSE06 on the channel's crystal in our DFT code (4 atoms): 11 s on 16 vCPUs (Intel Xeon).", "melt, quench and vibrations of the glass with PET-MAD, 6 runs (100 atoms): 1,895 to 3,968 s each on 4 vCPUs (AMD EPYC).", "r²SCAN relaxation of the glass in our DFT code, 6 runs (100 atoms): 242 to 997 s each on 16 vCPUs (AMD EPYC, Intel Xeon).", "levels of the glass in our DFT code, once with HSE06 and twice with dielectric-dependent PBE0, 6 runs (100 atoms): 244 to 625 s each on 16 vCPUs (AMD EPYC, Intel Xeon).", "melt and quench of the insulator on the channel with PET-MAD, 10 runs (282 atoms): 1,004 to 2,566 s each on 16 vCPUs (AMD EPYC, Intel Xeon).", "r²SCAN relaxation of the stack in our DFT code, 10 runs (372 atoms): 448 to 1,087 s each on 16 vCPUs (AMD EPYC, Intel Xeon)."]}